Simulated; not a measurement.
{"formula": "Sr2Ca2IrO6", "space_group": "C2", "property": "band gap and magnetic moments under pressure", "method": {"name": "r²SCAN, from cells of slightly less and more volume with the shape and atoms relaxed, at 0 K", "program": "The DFT code (and the DFT code for the ground state's spin–orbit coupling)", "known_error": "In our tests of r²SCAN on nine mostly stiff crystals without moments, the gap's dE/d ln V was on average 1.0 eV from the measured one and its dE/dP 7 meV per GPa, though a soft crystal's error per GPa can be many times that, and those tests say nothing of a magnet's slopes."}, "notes": ["The remaining notes are on the crystal's structure and ground state.", "The ground state's two gaps alone don't show whether spin–orbit coupling has inverted the bands.", "The magnetic orders were compared without spin–orbit coupling, which is strong on Ir, and can change which is lowest.", "r²SCAN can choose the wrong magnetic order, or give one to a crystal that really has none."], "caution": "Some of these results are doubtful; see the notes after them.", "structure": {"cell": {"a": 9.468, "b": 9.608, "c": 6.675, "beta": 92.47}, "sites": [["Sr", "2a", 0, 0, 0], ["Sr", "2b", 0, 0.2333, 0.5], ["Sr", "4c", 0.1792, 0.5499, 0.6376], ["Ca", "2a", 0, 0.3652, 0], ["Ca", "2b", 0, 0.8668, 0.5], ["Ca", "4c", 0.1743, 0.6865, 0.1424], ["Ir", "4c", 0.2478, 0.8658, 0.7533], ["O", "4c", 0.0617, 0.7595, 0.8054], ["O", "4c", 0.0691, 0.4752, 0.2945], ["O", "4c", 0.1359, 0.0383, 0.6739], ["O", "4c", 0.1363, 0.1957, 0.1673], ["O", "4c", 0.2329, 0.8007, 0.4625], ["O", "4c", 0.238, 0.422, 0.9584]], "relaxed_in": "r²SCAN", "starting_structure": "a calculated one from the Materials Project"}, "values": {"gap_slope_with_pressure_meV_per_GPa": null, "gap_slope_with_log_volume_eV": null, "least_direct_gap_slope_with_log_volume_eV": null, "log_moment_slope_with_log_volume": 0.1, "hydrostatic_bulk_modulus_GPa": 113}, "ground_state": {"method": "r²SCAN", "program": "The DFT code, and the DFT code for spin–orbit coupling, in r²SCAN's locally collinear form", "energy_above_hull_meV_per_atom": 21, "band_gap_eV": 0.05, "band_gap_with_spin_orbit_eV": 0.3, "magnetic_order": "ferromagnetic", "kind_of_order_is_decided_in_this_method": false}, "notes_on_the_results": {"notes": ["With 1% less and more volume (steps of 0.01 in ln V), and the shape and atoms relaxed, in the same magnetic order, the pressure changes by +1.15 and −1.10 GPa, which is a bulk modulus of 113 GPa. Each 1% of volume changes a by 0.30%, b by 0.32% and c by 0.39%, and the angles too.", "The r²SCAN gap falls under 0.05 eV, which counts as none, when squeezed, so no slope is given. From the squeezed cell to the stretched one, the conduction bands begin 0.033, 0.052 and 0.070 eV above the top of the valence bands.", "The integral of the spin density's size, which is 0.10 μB per atom, changes by −0.11% when squeezed and by +0.10% when stretched, so d ln m/d ln V is 0.10. The net moment doesn't change.", "Spin–orbit coupling may invert the bands, and these values, which leave it out, could then be far off.", "The remaining notes are on the crystal's structure and ground state.", "The magnetic order is undecided, since the lowest states are too close to rank with confidence.", "The gap depends on the order: in r²SCAN and on the same k-points, another state, with opposed spins and no net moment, has a gap of 0.27 eV.", "Without a U, the gap in r²SCAN of a compound with moments on an open d shell can be several times too narrow.", "Spin–orbit coupling takes the ground state's largest spin moment from 0.47 to 0.12 μB.", "The two runs' gaps are 0.30 eV with the coupling and 0.07 eV without it. The gap with the coupling is given as it stands, so its difference from the ground state's own gap includes the change of PAW data. With the coupling, single spins ended up to 73° from their starting order and axis, so its changes include that.", "With spin–orbit coupling, Ir's spin density can point many ways within each atom, and r²SCAN has no unique form for that. The run with it takes the locally collinear form, which follows the spin's direction at each point. The gap and Ir's spin can depend strongly on that choice, and on the code. The projected form, which is the DFT code's default and takes only the spin along one axis, tends to give narrower gaps, and the multicollinear form wider ones. None is known to be the most accurate."]}, "run_times": {"this_property": ["r²SCAN relaxation in a fixed cell, 7 runs (22 atoms, 270 k-points, spin-polarised): from 1.8 min (3 steps) to 3.2 min (5 steps) on 16 vCPUs (AMD EPYC), summing to 18 min.", "r²SCAN single point with band energies, 3 runs (22 atoms, 270 k-points, bands at 219 k-points, spin-polarised): 1.9 to 2.3 min each on 16 vCPUs (AMD EPYC), summing to 6.2 min.", "Together these used 6.4 vCPU-hours."]}}